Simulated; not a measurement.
{"formula": "Li(O2)4", "space_group": "R-3m", "property": "Bader charges", "method": {"name": "r²SCAN, with Bader's analysis of the density", "program": "our DFT code", "known_error": "In our tests on over 100 crystals, our DFT code's and VASP's mean charges of an element differed by 0.01 e in the median, and by about 0.3 e at most, in perchlorates, where our DFT code's match a calculation with all the electrons."}, "notes": ["Sites are numbered by element in the order of the structure's list, and are given only where an element's atoms differ by 0.05 e or more.", "A Bader charge is not an oxidation state: in a salt it's usually smaller, and in an alloy it also counts how the atoms share the space.", "Our own script averages the atoms' charges, and gives any maximum of the density on a bond between two like atoms of a non-metal or metalloid to those atoms.", "Electrons between the atoms, as in an electride, count as an atom's unless the density has a maximum there.", "The remaining notes are on the crystal's structure and ground state.", "r²SCAN can give a metal moments that are too large, or that the real one lacks, and can choose the wrong order."], "caution": "The crystal's structure or ground state is in some doubt; see the notes after the results.", "values": {"mean_charges_e": {"Li": 0.91, "O": -0.11}, "charges_of_unlike_sites_e": {"O1": 0.0, "O2": -0.15}, "mean_basin_volumes_Å3": {"Li": 3.1, "O": 13.3}}, "structure": {"cell": {"a": 5.764, "c": 11.387}, "sites": [["Li", "3a", 0, 0, 0], ["O", "6c", 0, 0, 0.4472], ["O", "18h", 0.1661, 0.8339, 0.7789]], "relaxed_in": "r²SCAN", "starting_structure": "a calculated one from the Alexandria database"}, "ground_state": {"method": "r²SCAN", "program": "our DFT code", "energy_above_hull_meV_per_atom": 56, "magnetic_order": "ferrimagnetic", "kind_of_order_is_decided_in_this_method": false}, "notes_on_the_results": {"notes": ["The remaining notes are on the crystal's structure and ground state.", "The crystal's relaxation began in space group P1 with 9 atoms in the primitive cell, and ended within 0.03 Å of the higher symmetry of space group R-3m.", "The magnetic order is undecided, since the lowest states are too close to rank with confidence.", "The crystal's O₂ or O₃ groups have unpaired electrons, which r²SCAN spreads into a band. The superoxides of K, Rb and Cs are really insulators (Kováčik et al., 2012, arXiv:1206.1423), and this crystal may well be one too."]}, "run_times": {"this_property": ["Our DFT code, r²SCAN single point with Bader charges (9 atoms, 392 k-points, spin-polarised): 33 s on 16 vCPUs (AMD EPYC)."]}}